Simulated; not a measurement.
{"series": "H in the O vacancy → the vacancy + H on a nearby anion, in a cell of charge +1, at the vacancy that O101 leaves in a stack of amorphous Al₂O₃ on amorphous InGa₃Zn₂O₈, and in stacks made from the same glass, by the channel's share of In among In and Ga", "what_changes": "the channel's share of In among In and Ga, and with it the glass's own bonds and built-in field, as it rearranged when its cations were replaced. So a change between members is partly an accident of this small cell, and needn't have the sign of the mean over a film", "about": "These values are gathered from the members' own records, and the series may have further members that aren't given here. A pair of members is compared in the methods that have both. The methods disagree on it if two put it in opposite orders, each by more than any stated margin, and it's otherwise too close to tell if one is within that margin. Signs are counted likewise. A percentage is null where the mean size is within the margin. Agreement between methods doesn't show that they're right.", "quantities": [{"quantity": "the barrier from the start, in eV", "methods_and_checks": ["Plane-wave PAW DFT, with waves that fade out about a cutoff of 510 eV and end at 561, the one k-point (¼, ¼, ¼) and 0.01 eV of Gaussian smearing. A learned potential proposed each route, and r²SCAN and HSE06 each relaxed its ends and its elastic band, unless a member's note says otherwise. The other hybrids are single points on HSE06's path, and the other functionals on r²SCAN's. Each member has its own lowest route, so the partner atoms can differ, as well as what the series changes. A route has a start and an end. Each is this route's own local minimum, with the reactants or the products side by side, and their lowest form can lie well under it. Against 10 measured activation energies of H₂'s reaction with dangling bonds and of the H's loss, with zero-point terms, HSE06 was 0.35 eV off on average (16% of their size). That missed our marks, but beat predicting no change between like cases. The others' mean misses were: HISS 0.36 eV (17%), r²SCAN 0.39 eV (18%). At the Si and Ge of a channel, its barriers counted from H₂ in the gas were on average 0.33 eV too low (21%), and its energies to free an H atom 0.48 eV too high (18%). Some of the measured barriers count from H₂ dissolved in the oxide, which could move that first error by 0.1 eV (6%) either way. Those are all in Si, SiGe, SiC or SiO₂, and no other material's, passivant's or step's energy was checked."], "members": [{"member": "25%: a vacancy of O, with amorphous InGa₃Zn₂O₈", "note": "The two paths differ in whether Al157–O230 changes, so some of the functionals' spread may come from that.", "HSE06": 1.36, "HISS": 1.45, "r²SCAN": 1.34}, {"member": "50%: a vacancy of O, with amorphous InGaZnO₄", "note": "In r²SCAN another route's start, with the reactants placed otherwise, lies 0.28 eV under this one's, so the barrier from there is that much higher. In r²SCAN another route's end, with the products placed otherwise, lies 0.52 eV under this one's, so the barrier from there is that much higher. The two paths differ in whether Al179–O216 changes, so some of the functionals' spread may come from that.", "HSE06": 1.87, "HISS": 2.14, "r²SCAN": 1.82}, {"member": "75%: a vacancy of O, with amorphous In₃GaZn₂O₈", "note": "In HSE06 and r²SCAN the program warned that an end may lie above its minimum, which would make the barrier from it too low. In r²SCAN another route's start, with the reactants placed otherwise, lies 0.66 eV under this one's, so the barrier from there is that much higher.", "HSE06": 1.43, "HISS": 1.66, "r²SCAN": 1.39}], "agreement": {"margin": 0.05, "all methods": {"on_each_member's_sign": {"agree": 3, "disagree": 0}, "on_each_pair's_order": {"agree": 2, "disagree": 0, "too_close_to_tell": 1}}, "HISS against HSE06": {"on_each_member's_sign": {"agree": 3, "disagree": 0}, "on_each_pair's_order": {"agree": 3, "disagree": 0}, "mean_difference": 0.197, "mean_absolute_difference_as_percent_of_the_mean_size": 12.7, "mean_absolute_difference_in_changes_between_members_as_percent_of_their_mean_size": 35.3}, "r²SCAN against HSE06": {"on_each_member's_sign": {"agree": 3, "disagree": 0}, "on_each_pair's_order": {"agree": 2, "disagree": 0, "too_close_to_tell": 1}, "mean_difference": -0.0367, "mean_absolute_difference_as_percent_of_the_mean_size": 2.4, "mean_absolute_difference_in_changes_between_members_as_percent_of_their_mean_size": 5.9}}}, {"quantity": "the reverse barrier, in eV", "methods_and_checks": ["Plane-wave PAW DFT, with waves that fade out about a cutoff of 510 eV and end at 561, the one k-point (¼, ¼, ¼) and 0.01 eV of Gaussian smearing. A learned potential proposed each route, and r²SCAN and HSE06 each relaxed its ends and its elastic band, unless a member's note says otherwise. The other hybrids are single points on HSE06's path, and the other functionals on r²SCAN's. Each member has its own lowest route, so the partner atoms can differ, as well as what the series changes. A route has a start and an end. Each is this route's own local minimum, with the reactants or the products side by side, and their lowest form can lie well under it. Against 10 measured activation energies of H₂'s reaction with dangling bonds and of the H's loss, with zero-point terms, HSE06 was 0.35 eV off on average (16% of their size). That missed our marks, but beat predicting no change between like cases. The others' mean misses were: HISS 0.36 eV (17%), r²SCAN 0.39 eV (18%). At the Si and Ge of a channel, its barriers counted from H₂ in the gas were on average 0.33 eV too low (21%), and its energies to free an H atom 0.48 eV too high (18%). Some of the measured barriers count from H₂ dissolved in the oxide, which could move that first error by 0.1 eV (6%) either way. Those are all in Si, SiGe, SiC or SiO₂, and no other material's, passivant's or step's energy was checked."], "members": [{"member": "25%: a vacancy of O, with amorphous InGa₃Zn₂O₈", "note": "The two paths differ in whether Al157–O230 changes, so some of the functionals' spread may come from that.", "HSE06": 1.16, "HISS": 1.31, "r²SCAN": 1.05}, {"member": "50%: a vacancy of O, with amorphous InGaZnO₄", "note": "In r²SCAN another route's start, with the reactants placed otherwise, lies 0.28 eV under this one's, so the barrier from there is that much higher. In r²SCAN another route's end, with the products placed otherwise, lies 0.52 eV under this one's, so the barrier from there is that much higher. The two paths differ in whether Al179–O216 changes, so some of the functionals' spread may come from that.", "HSE06": 0.94, "HISS": 1.09, "r²SCAN": 0.81}, {"member": "75%: a vacancy of O, with amorphous In₃GaZn₂O₈", "note": "In HSE06 and r²SCAN the program warned that an end may lie above its minimum, which would make the barrier from it too low. In r²SCAN another route's start, with the reactants placed otherwise, lies 0.66 eV under this one's, so the barrier from there is that much higher.", "HSE06": 1.13, "HISS": 1.16, "r²SCAN": 1.1}], "agreement": {"margin": 0.05, "all methods": {"on_each_member's_sign": {"agree": 3, "disagree": 0}, "on_each_pair's_order": {"agree": 2, "disagree": 0, "too_close_to_tell": 1}}, "HISS against HSE06": {"on_each_member's_sign": {"agree": 3, "disagree": 0}, "on_each_pair's_order": {"agree": 2, "disagree": 0, "too_close_to_tell": 1}, "mean_difference": 0.11, "mean_absolute_difference_as_percent_of_the_mean_size": 10.2, "mean_absolute_difference_in_changes_between_members_as_percent_of_their_mean_size": 54.5}, "r²SCAN against HSE06": {"on_each_member's_sign": {"agree": 3, "disagree": 0}, "on_each_pair's_order": {"agree": 2, "disagree": 0, "too_close_to_tell": 1}, "mean_difference": -0.09, "mean_absolute_difference_as_percent_of_the_mean_size": 8.4, "mean_absolute_difference_in_changes_between_members_as_percent_of_their_mean_size": 45.5}}}, {"quantity": "the reaction energy, in eV", "methods_and_checks": ["Plane-wave PAW DFT, with waves that fade out about a cutoff of 510 eV and end at 561, the one k-point (¼, ¼, ¼) and 0.01 eV of Gaussian smearing. A learned potential proposed each route, and r²SCAN and HSE06 each relaxed its ends and its elastic band, unless a member's note says otherwise. The other hybrids are single points on HSE06's path, and the other functionals on r²SCAN's. Each member has its own lowest route, so the partner atoms can differ, as well as what the series changes. A route has a start and an end. Each is this route's own local minimum, with the reactants or the products side by side, and their lowest form can lie well under it. Against 10 measured activation energies of H₂'s reaction with dangling bonds and of the H's loss, with zero-point terms, HSE06 was 0.35 eV off on average (16% of their size). That missed our marks, but beat predicting no change between like cases. The others' mean misses were: HISS 0.36 eV (17%), r²SCAN 0.39 eV (18%). At the Si and Ge of a channel, its barriers counted from H₂ in the gas were on average 0.33 eV too low (21%), and its energies to free an H atom 0.48 eV too high (18%). Some of the measured barriers count from H₂ dissolved in the oxide, which could move that first error by 0.1 eV (6%) either way. Those are all in Si, SiGe, SiC or SiO₂, and no other material's, passivant's or step's energy was checked."], "members": [{"member": "25%: a vacancy of O, with amorphous InGa₃Zn₂O₈", "note": "The two paths differ in whether Al157–O230 changes, so some of the functionals' spread may come from that.", "HSE06": 0.21, "HISS": 0.14, "r²SCAN": 0.29}, {"member": "50%: a vacancy of O, with amorphous InGaZnO₄", "note": "In r²SCAN another route's start, with the reactants placed otherwise, lies 0.28 eV under this one's, so the barrier from there is that much higher. In r²SCAN another route's end, with the products placed otherwise, lies 0.52 eV under this one's, so the barrier from there is that much higher. The two paths differ in whether Al179–O216 changes, so some of the functionals' spread may come from that.", "HSE06": 0.93, "HISS": 1.04, "r²SCAN": 1.01}, {"member": "75%: a vacancy of O, with amorphous In₃GaZn₂O₈", "note": "In HSE06 and r²SCAN the program warned that an end may lie above its minimum, which would make the barrier from it too low. In r²SCAN another route's start, with the reactants placed otherwise, lies 0.66 eV under this one's, so the barrier from there is that much higher.", "HSE06": 0.3, "HISS": 0.49, "r²SCAN": 0.29}], "agreement": {"margin": 0.05, "all methods": {"on_each_member's_sign": {"agree": 3, "disagree": 0}, "on_each_pair's_order": {"agree": 2, "disagree": 0, "too_close_to_tell": 1}}, "HISS against HSE06": {"on_each_member's_sign": {"agree": 3, "disagree": 0}, "on_each_pair's_order": {"agree": 3, "disagree": 0}, "mean_difference": 0.0767, "mean_absolute_difference_as_percent_of_the_mean_size": 25.7, "mean_absolute_difference_in_changes_between_members_as_percent_of_their_mean_size": 36.1}, "r²SCAN against HSE06": {"on_each_member's_sign": {"agree": 3, "disagree": 0}, "on_each_pair's_order": {"agree": 2, "disagree": 0, "too_close_to_tell": 1}, "mean_difference": 0.05, "mean_absolute_difference_as_percent_of_the_mean_size": 11.8, "mean_absolute_difference_in_changes_between_members_as_percent_of_their_mean_size": 12.5}}}]}